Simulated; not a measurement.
{"formula": "Ag3Fe(CN)6", "space_group": "P-31m", "property": "relaxed structure and formation energy", "method": {"name": "r²SCAN", "program": "dft", "known_error": "On compounds other than oxides and halides in our tests, it missed measured formation enthalpies by 0.06 eV per atom and volumes by 1.6% on average. Its competing phases and elements may have used one too. Put on one zero, their energies agreed within 0.13 meV per atom in nine of ten, but about one magnetic run in fifty ended in another state."}, "notes": ["A learned potential took the relaxation's first steps, and DFT finished it. No distortion of lower symmetry was looked for, except any that an order of spins or orbitals brings, so the crystal may be unstable against one.", "The hull is built from a list of measured and predicted phases of these elements, in the same method. Most of those were relaxed by a learned potential and then loosely by DFT, which in a few left the potential's cell as it was.", "In our tests the cohesive energies of 22 transition metals missed by 0.4 eV per atom on average, and a compound carries its elements' errors in proportion.", "Our list of phases has no other structure of this formula, so none was compared.", "r²SCAN can choose the wrong magnetic order, or give one to a crystal that really has none."], "caution": "Some of these results are doubtful; see the notes after them.", "structure": {"cell": {"a": 6.642, "c": 7.526}, "sites": [["Ag", "3f", 0.5, 0, 0], ["Fe", "1b", 0, 0, 0.5], ["C", "6k", 0.2245, 0, 0.3431], ["N", "6k", 0.3471, 0, 0.2334]], "relaxed_in": "r²SCAN", "before_relaxation": {"source": "a calculated one from the Materials Project", "space_group": "P-31m", "cell": {"a": 7.011, "c": 7.275}, "sites": [["Ag", "3f", 0.5, 0, 0], ["Fe", "1b", 0, 0, 0.5], ["C", "6k", 0.2153, 0, 0.342], ["N", "6k", 0.339, 0, 0.2335]]}}, "values": {"formation_energy_eV_per_atom": 0.413, "energy_above_hull_meV_per_atom": 436, "cohesive_energy_eV_per_atom": 5.07, "band_gap_eV": 0.62, "gap_is_direct": false, "least_direct_gap_eV": 0.68, "density_g_per_cm3": 3.09, "volume_Å3_per_atom": 17.97, "magnetic_order": "ferromagnetic", "kind_of_order_is_decided_in_this_method": false, "net_moment_μB_per_formula_unit": 1.0, "dimensions_of_bonding": 3, "is_polar": false, "nearest_neighbours_Å": {"C–N": 1.16, "Fe–C": 1.9, "Ag–N": 2.03}, "neighbours": {"Ag": "2 N at 2.03 Å (180° apart)", "Fe": "6 C at 1.90 Å [FeC₆ octahedron, angles 86 to 94°]", "C": "1 N at 1.16 Å and 1 Fe at 1.90 Å (N–C–Fe 173°)", "N": "1 C at 1.16 Å and 1 Ag at 2.03 Å (C–N–Ag 165°)"}, "shortest_distances_of_other_pairs_Å": {"Ag–Ag": 3.32}, "lowest_mixture_of_other_formulas": [{"formula": "C", "share_of_atoms": 0.375}, {"formula": "N2", "space_group": "Pa-3", "share_of_atoms": 0.312, "formation_energy_eV_per_atom": -0.016, "structure_is_from": "the Materials Project"}, {"formula": "Ag", "share_of_atoms": 0.188}, {"formula": "FeN", "space_group": "F-43m", "share_of_atoms": 0.125, "formation_energy_eV_per_atom": -0.15, "structure_is_from": "the Materials Project"}], "energy_above_that_mixture_meV_per_atom": 436}, "notes_on_the_results": {"notes": ["The formation energy is relative to fcc Ag, ferromagnetic bcc Fe, graphite and N₂ molecules.", "The magnetic order is undecided, since the lowest states are too close to rank with confidence.", "The gap depends on the order: in r²SCAN and on the same k-points, another state, with opposed spins and no net moment, has a gap that is 0.08 eV wider.", "A distortion to a lower symmetry strains the crystal by up to 1.4% and shifts atoms by up to 0.03 Å, which is averaged out in the structure that is given.", "The band gap is indirect, from L to A. Both edges of the gap belong to the minority spin. The least direct gap within one spin lies at A.", "Without a U, the gap in r²SCAN of a compound with moments on an open d shell can be several times too narrow."]}, "run_times": {"relaxation_and_ground_state": ["r²SCAN single point, 2 runs (16 atoms, spin-polarised): 29 s (81 k-points, light settings) and 41 s (4×4×4 k-mesh) on 4 vCPUs (AMD EPYC).", "r²SCAN single point, 7 runs (spin-polarised): from 12 s (16 atoms, 192 k-points, light settings) to 34 s (16 atoms, 448 k-points) on 16 vCPUs (AMD EPYC), summing to 2.2 min.", "r²SCAN relaxation, 2 runs (16 atoms, 150 k-points, spin-polarised): 29 s (2 steps) and 1.9 min (11 steps) on 16 vCPUs (AMD EPYC).", "r²SCAN single point (16 atoms, 192 k-points, light settings): 14 s on 4 vCPUs (AMD EPYC).", "r²SCAN single point, 11 runs (spin-polarised): from 14 s (16 atoms, 81 k-points, light settings) to 57 s (32 atoms, 96 k-points, light settings) on 16 vCPUs (AMD EPYC), summing to 5.5 min.", "r²SCAN relaxation, 2 runs (spin-polarised): 27 s (16 atoms, 60 k-points, 10 steps) and 52 s (32 atoms, 36 k-points, 8 steps) on 16 vCPUs (AMD EPYC).", "r²SCAN single point with band energies, 3 runs (16 atoms, 144 k-points, spin-polarised): from 21 s (bands at 31 k-points) to 30 s (bands at 152 k-points) on 16 vCPUs (AMD EPYC), summing to 80 s.", "Together these used 3.5 vCPU-hours."]}}